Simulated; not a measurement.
{"material": "amorphous Si₇₄C₁₅N₁₁ at 2.215 g/cm³", "family": "covalent amorphous films", "design": {"base": "Si", "second": "N", "second_percent": 11, "third": "C", "third_percent": 15, "fourth": null, "fourth_percent": 0, "packing": 89}, "nominal_atomic_percent": {"C": 15.0, "N": 11.0, "Si": 74.0}, "method": "One cell of this glass, which learned potentials quenched from the melt and DFT then relaxed. One cell's values scatter about the glass's. Springs hindered gas molecules from forming while it was hot, and where there is Si they also hinder any O from bonding to C or H. The density is an input. So fast a quench leaves far more dangling bonds than a real film has, and the composition may really crystallise or unmix. VASP then calculated the cells in r²SCAN+rVV10 at one k-point, without spin. A cell counts as relaxed if no force is over 0.15 eV/Å. A learned potential proposes how the ions follow a strain or a field, and directions in which it slides are pinned. That can leave one cell's modulus a fifth too high. The moduli are Voigt's averages, an upper bound. Neighbours are counted within 0.4 Å of the sum of their covalent radii but not across four-membered rings, and their means are over the atoms other than hydrogen. The mean bond length averages each kind of bond's median, and leaves out bonds to hydrogen. The formation energy is from the elements' crystals and molecules, whose runs had their own cutoff and k-meshes, with no correction. The electrons' responses are plain r²SCAN's. The spectrum is of independent electrons on a finer mesh, with the empty bands raised by HSE06's shift. The index is at 633 nm, from ε∞ in a finite field, with that spectrum's dispersion. A defect's absorption can pull a cell's index below √ε∞.", "check_against_measurements": {"summary": "Against measurements on deposited films, at their measured densities, this method's mean error, and its root-mean-square error in a change, were: Young's modulus 15% high and 31% (9 cases, and 4 with no value); index 31% high and 76% (10 cases, and 7 with no value); dielectric constant κ 4% low and 23% (13 cases, and 1 with no value). Over amorphous materials of all sorts, they were 1% high and 2% for 50 bond lengths, and 1% high and 13% for 53 coordination numbers. The index did no better than predicting no change. No formation energy or thermal conductivity was compared.", "properties": {"Young's modulus": {"bar": "missed, with an error in a change of 31%, against a bar of 22% and 143% for predicting no change", "least_change_taken_as_resolved": "37%"}, "dielectric constant κ": {"bar": "missed, with an error in a change of 23%, against a bar of 15% and 40% for predicting no change", "least_change_taken_as_resolved": "27%"}, "mean bond length": {"bar": "missed, with an error in a change of 2.7% among films, against a bar of 2% and 22% for predicting no change", "least_change_taken_as_resolved": "4%"}, "mean coordination number": {"bar": "missed, with an error in a change of 13% (15% among films), against a bar of 10% and 69% for predicting no change", "least_change_taken_as_resolved": "17%"}}, "failed": {"refractive index": "an error in a change of 76%, against a bar of 3.5% and 18% for predicting no change"}}, "atoms_in_the_cell": {"C": 15, "N": 10, "Si": 72}, "density_g_per_cm3": 2.215, "youngs_modulus_gpa": 112.914, "mean_coordination": 3.753, "mean_bond_length_angstrom": 2.151, "formation_energy_ev_per_atom": 0.136, "pressure_gpa": -6.201, "bulk_modulus_gpa": 57.643, "shear_modulus_gpa": 48.109, "hse06_gap_between_levels_at_gamma_ev": 0.614, "failures": ["It gave no response to a field. Its ε∞ was very uneven or far too large, as a level in the gap can make it, and is left out."], "structure_from_the_learned_potential": {"cubic_cell_side_angstrom": 12.065, "positions_angstrom": {"C": [[11.981, 1.02, 10.224], [11.587, 9.21, 2.967], [1.568, 10.572, 4.851], [2.104, 10.957, 10.785], [1.019, 2.819, 7.894], [3.709, 7.645, 9.022], [9.445, 0.819, 0.263], [11.503, 10.866, 0.442], [1.934, 9.82, 7.757], [4.129, 11.949, 5.828], [3.5, 2.921, 6.447], [11.883, 0.059, 7.152], [11.269, 10.332, 9.468], [0.886, 8.0, 10.205], [5.379, 1.185, 8.062]], "N": [[1.41, 6.933, 7.067], [8.593, 9.958, 0.253], [9.329, 11.208, 2.624], [6.499, 8.929, 8.062], [4.467, 10.592, 9.018], [2.449, 0.471, 8.289], [4.24, 9.139, 5.533], [11.321, 0.003, 4.207], [9.732, 10.034, 5.232], [1.412, 1.473, 5.198]], "Si": [[9.676, 2.919, 7.224], [5.891, 8.183, 11.314], [5.958, 0.007, 11.494], [0.439, 2.272, 11.574], [11.123, 8.531, 9.974], [8.173, 6.631, 2.961], [8.73, 4.269, 2.991], [1.647, 2.924, 6.134], [10.463, 7.763, 2.128], [3.566, 7.469, 10.987], [7.867, 6.925, 11.1], [10.018, 0.519, 7.232], [0.537, 8.923, 4.586], [5.949, 0.68, 6.292], [7.999, 3.84, 8.781], [10.72, 1.943, 1.116], [10.2, 3.353, 4.745], [7.307, 2.233, 2.575], [4.068, 4.17, 7.782], [6.732, 7.294, 7.441], [0.153, 4.573, 5.096], [2.638, 2.26, 0.431], [1.944, 9.166, 11.485], [3.67, 1.134, 7.194], [11.994, 5.968, 7.076], [1.482, 1.608, 3.428], [5.105, 8.975, 9.16], [4.258, 0.072, 3.87], [5.684, 2.85, 8.884], [1.209, 6.435, 11.321], [8.878, 3.248, 10.916], [6.049, 10.754, 2.91], [6.816, 10.069, 0.454], [2.759, 10.964, 9.002], [1.871, 7.017, 5.23], [9.722, 11.177, 0.904], [8.538, 11.271, 5.818], [0.782, 1.087, 8.43], [4.214, 7.359, 5.54], [5.131, 2.862, 5.493], [0.159, 11.32, 10.854], [0.454, 4.381, 10.452], [11.205, 1.581, 3.399], [3.808, 2.352, 10.479], [2.839, 3.303, 2.557], [4.519, 6.5, 7.719], [5.801, 9.337, 4.754], [0.61, 9.998, 1.519], [10.003, 1.131, 10.524], [6.733, 7.22, 4.973], [2.081, 11.337, 3.12], [10.484, 10.61, 3.744], [11.646, 3.958, 8.274], [7.47, 10.422, 7.974], [3.444, 0.191, 11.622], [9.503, 8.437, 11.974], [0.511, 0.013, 5.427], [11.938, 5.997, 1.38], [8.29, 6.238, 8.819], [10.81, 9.042, 6.235], [5.79, 11.767, 9.102], [2.229, 3.593, 9.156], [1.943, 8.039, 8.421], [7.982, 11.985, 3.492], [10.273, 7.362, 7.942], [3.038, 10.341, 6.024], [1.392, 5.34, 3.248], [7.699, 1.646, 0.251], [4.942, 2.353, 3.241], [0.026, 10.356, 7.76], [10.091, 4.233, 0.96], [9.564, 11.239, 9.156]]}}, "structure_relaxed_by_dft": {"cubic_cell_side_angstrom": 12.065, "positions_angstrom": {"C": [[11.984, 1.032, 10.203], [11.608, 9.212, 2.964], [1.566, 10.594, 4.861], [2.109, 10.966, 10.791], [1.011, 2.816, 7.881], [3.722, 7.641, 9.06], [9.451, 0.826, 0.276], [11.508, 10.874, 0.438], [1.963, 9.825, 7.756], [4.147, 11.96, 5.837], [3.491, 2.925, 6.435], [11.876, 0.06, 7.155], [11.288, 10.347, 9.464], [0.897, 8.027, 10.216], [5.388, 1.172, 8.075]], "N": [[1.435, 6.937, 7.087], [8.6, 9.973, 0.257], [9.326, 11.193, 2.626], [6.498, 8.934, 8.095], [4.475, 10.597, 9.04], [2.442, 0.475, 8.31], [4.237, 9.14, 5.52], [11.312, 0.029, 4.208], [9.759, 10.038, 5.236], [1.402, 1.478, 5.195]], "Si": [[9.678, 2.914, 7.222], [5.874, 8.209, 11.35], [5.972, 0.02, 11.499], [0.441, 2.289, 11.541], [11.136, 8.557, 9.99], [8.156, 6.609, 2.979], [8.737, 4.25, 2.979], [1.62, 2.925, 6.119], [10.492, 7.786, 2.116], [3.567, 7.466, 11.038], [7.883, 6.997, 11.083], [10.008, 0.513, 7.254], [0.533, 8.932, 4.604], [6.018, 0.61, 6.318], [7.997, 3.84, 8.78], [10.75, 1.942, 1.114], [10.208, 3.376, 4.756], [7.313, 2.194, 2.579], [4.071, 4.179, 7.79], [6.732, 7.29, 7.487], [0.169, 4.601, 5.094], [2.62, 2.288, 0.401], [1.959, 9.177, 11.493], [3.678, 1.117, 7.25], [12.003, 5.991, 7.085], [1.46, 1.62, 3.416], [5.1, 8.983, 9.194], [4.23, 0.046, 3.837], [5.682, 2.854, 8.901], [1.195, 6.454, 11.319], [8.867, 3.197, 10.895], [6.046, 10.786, 2.905], [6.835, 10.087, 0.469], [2.763, 10.962, 9.017], [1.837, 7.014, 5.249], [9.741, 11.196, 0.913], [8.567, 11.277, 5.837], [0.762, 1.087, 8.425], [4.175, 7.349, 5.599], [4.905, 2.481, 5.322], [0.163, 11.336, 10.847], [0.481, 4.405, 10.397], [11.194, 1.599, 3.394], [3.822, 2.364, 10.478], [2.766, 3.324, 2.52], [4.537, 6.501, 7.765], [5.741, 9.274, 4.66], [0.621, 10.002, 1.511], [10.005, 1.101, 10.522], [6.704, 7.186, 5.001], [2.064, 11.361, 3.125], [10.498, 10.619, 3.74], [11.637, 3.967, 8.231], [7.522, 10.399, 8.0], [3.43, 0.23, 11.602], [9.547, 8.478, 11.977], [0.499, 0.021, 5.44], [11.925, 5.999, 1.369], [8.336, 6.231, 8.801], [10.821, 9.047, 6.242], [5.816, 11.755, 9.116], [2.244, 3.58, 9.129], [1.969, 8.048, 8.435], [7.998, 11.968, 3.526], [10.299, 7.387, 7.975], [3.025, 10.347, 6.042], [1.389, 5.363, 3.232], [7.7, 1.628, 0.262], [4.897, 2.347, 3.073], [0.046, 10.349, 7.755], [10.077, 4.213, 0.95], [9.573, 11.246, 9.173]]}}, "run_times": ["melt and quenches on learned NEPs in LAMMPS, and an anneal on PET-MAD-S 1.6, 6 runs (97 to 102 atoms): 2,534 to 4,554 s each on 4 vCPUs (AMD EPYC, Intel Xeon).", "r²SCAN+rVV10 relaxation in VASP, 6 runs (97 to 102 atoms): 414 to 986 s each on 16 vCPUs (AMD EPYC, Intel Xeon).", "r²SCAN response to a field in VASP, 3 runs (97 to 102 atoms): 2,167 to 5,513 s each on 16 vCPUs (AMD EPYC).", "r²SCAN+rVV10 force constants in VASP, 3 runs (97 to 102 atoms): 904 to 1,134 s each on 16 vCPUs (AMD EPYC).", "r²SCAN+rVV10 elastic constants in VASP, 6 runs (97 to 102 atoms): 1,352 to 2,357 s each on 16 vCPUs (AMD EPYC).", "HSE06 levels in VASP, 4 runs (97 to 102 atoms): 128 to 180 s each on 16 vCPUs (AMD EPYC).", "r²SCAN optical spectrum in VASP, 4 runs (97 to 102 atoms): 692 to 898 s each on 16 vCPUs (AMD EPYC).", "r²SCAN response to a field in VASP, with no result: 141 s on 16 vCPUs (AMD EPYC).", "a step, with no result: 14,035 s on 16 vCPUs (AMD EPYC)."]}